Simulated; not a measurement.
{"formula": "Y2MgCo9", "space_group": "R3m", "property": "orbital make-up of the electronic states", "method": {"name": "r²SCAN, with Löwdin's projections of the states", "program": "our DFT code", "known_error": "In our tests on 61 crystals, our DFT code and VASP agreed within 0.05 eV on a centre and 1 point on a share nine times in ten, but another choice of orbitals often changes a share by 10 to 60% of itself, and typically moves a centre by 0.1 eV, or by 0.3 for an early metal's d and 0.7 for a metal's p."}, "notes": ["Our DFT code projects the states on free atoms' orbitals, made orthogonal by Löwdin's method, and our own script averages over energy, so counts and shares are approximate.", "A shell's centre is the mean energy of the middle 80% of its filled states, over all its element's atoms, and its marks are the means around their 10% and 90% points. Its count includes its share of the bonds, so a formally empty shell has one too.", "Energies are from the Fermi level, and states are counted down to −12 eV, or −17 for Y 4d. A shell may have gaps between its marks, so its centre is a mean and needn't be a level. Weight in a distant band can pull a mark far out, and the centre too.", "Densities of states are of both spins, and are converged to about 5%, except beside narrow peaks and in dips. Those at the Fermi level are averaged over about 0.1 eV, so beside a steep edge they take in its tail.", "The rest of the states lies in shells that aren't named, such as most elements' outer s, or in no orbital, as between the atoms. Most metals' empty p shells aren't projected on, so their neighbours' counts and shares take in part of that weight.", "The d shell of Y is wide enough to take in part of the neighbours' states, so its weight in the filled states and at the Fermi level can be too high.", "The remaining notes are on the crystal's structure and ground state.", "r²SCAN puts the magnetic metals Cr, Fe and Co too low in energy beside many of their compounds, so one that has been made can seem unstable, most of all where that element is among its competing phases.", "r²SCAN can give a metal moments that are too large, or that the real one lacks, and can choose the wrong order."], "caution": "The crystal's structure or ground state is in some doubt; see the notes after the results.", "structure": {"cell": {"a": 4.987, "c": 23.626}, "sites": [["Y", "3a", 0, 0, 0], ["Y", "3a", 0, 0, 0.1479], ["Mg", "3a", 0, 0, 0.2867], ["Co", "3a", 0, 0, 0.4766], ["Co", "3a", 0, 0, 0.6458], ["Co", "3a", 0, 0, 0.8124], ["Co", "9b", 0.1655, 0.8345, 0.5606], ["Co", "9b", 0.1668, 0.8332, 0.3958]], "relaxed_in": "r²SCAN", "starting_structure": "a guess, made by putting other elements into another crystal's structure, and relaxing or resizing it with learned potentials"}, "values": {"filled_shells": {"Y 4d": {"electrons_per_atom": 2.5, "centre_eV": -2.68, "lower_mark_eV": -5.0, "upper_mark_eV": -0.6}, "Co 3d": {"electrons_per_atom": 7.8, "centre_eV": -2.67, "lower_mark_eV": -4.4, "upper_mark_eV": -1.0}}, "states_at_the_fermi_level_per_eV_per_atom": 0.66, "mean_states_per_eV_per_atom_in_ranges_from_the_fermi_level": {"−1.5 to 0 eV": 0.89, "−0.3 to 0 eV": 0.71, "0 to 0.3 eV": 0.8, "0 to 1.5 eV": 1.01}, "shares_at_the_fermi_level_percent": {"Co 3d": 73, "Y 4d": 11, "the rest": 16}, "states_at_the_fermi_level_per_eV_per_atom_of_its_element": {"Y 4d": 0.44, "Co 3d": 0.64}}, "ground_state": {"method": "r²SCAN", "program": "our DFT code", "energy_above_hull_meV_per_atom": 15, "magnetic_order": "ferromagnetic"}, "notes_on_the_results": {"notes": ["Within 1.5 eV of the Fermi level the density of states, per eV and atom and averaged over about 0.1 eV, is highest (1.43) at −1.40 eV. Within 1.5 eV of the Fermi level it is lowest (0.57) at the upper end of that range.", "The remaining notes are on the crystal's structure and ground state.", "In its magnetic order, a distortion strains the crystal by up to 1.6% and shifts atoms by up to 0.04 Å, which is averaged out in the structure that is given.", "The search for the ground state has two passes, and its times and messages cover both. That descent is used where it ends clearly lower. The competing phases had no such descent, so a magnetic one may have a lower state too, which would raise the crystal against it.", "The filling of the orbitals can lower the symmetry, and so split sites and k-points that would be equivalent. The space group, polarity and names of k-points here are those of the structure with any slight distortion averaged out. To within 0.01 Å, the relaxed atoms themselves have the space group Cm."]}, "run_times": {"this_property": ["Our DFT code, r²SCAN single point with density of states (12 atoms, 9×9×9 k-mesh, 16×16×16 k-mesh for the density of states, spin-polarised): 10 min on 16 vCPUs (Intel Xeon)."]}}